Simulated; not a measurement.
{"formula": "Ba3SrBr8", "space_group": "I4/mmm", "property": "spin–orbit splittings at the band edges", "method": {"name": "r²SCAN with spin–orbit coupling", "program": "dft", "known_error": "In our tests on 11 semiconductors with no atom heavier than tellurium, r²SCAN's split-off energies were typically 5% under the measured ones (in Carrier and Wei, arXiv:cond-mat/0403409), while its gaps are usually too narrow, and its spin splittings have had only one test against measurement (Sakano et al., arXiv:1205.3005)."}, "notes": ["The bands, and so the gap, were made self-consistent with spin–orbit coupling, with no atom moved.", "The crystal has an inversion, which with time reversal keeps every level twofold, so no band's spins are split.", "Coordinates of k are in the reciprocal axes of the conventional cell.", "The remaining notes are on the crystal's structure and ground state.", "The gap of a halide in r²SCAN+rVV10 is typically 25 to 35% too narrow, by our tests."], "structure": {"cell": {"a": 7.589, "c": 15.17}, "sites": [["Ba", "2a", 0, 0, 0], ["Ba", "4d", 0, 0.5, 0.25], ["Sr", "2b", 0, 0, 0.5], ["Br", "16m", 0.245, 0.245, 0.3773]], "relaxed_in": "r²SCAN+rVV10", "starting_structure": "a calculated one from the Alexandria database"}, "values": {"r²SCAN_gap_without_the_coupling_eV": 4.9, "r²SCAN_gap_with_the_coupling_eV": 4.89, "valence_top_at": "Γ", "conduction_bottom_at": "zone-boundary point k = (0, 0, 1)", "valence_spin_splitting_meV": 0, "valence_spin_splitting_coefficient_α_eV_Å": 0, "conduction_spin_splitting_meV": 0, "conduction_spin_splitting_coefficient_α_eV_Å": 0}, "ground_state": {"method": "r²SCAN+rVV10", "program": "dft", "energy_above_hull_meV_per_atom": 30, "magnetic_order": "none"}, "notes_on_the_results": {"notes": ["Without the coupling, neither edge is a threefold level that lies clear of the other bands, so no split-off energy is given."]}, "run_times": {"this_property": ["r²SCAN single point, 2 runs (12 atoms): 11 s (3×3×3 k-mesh) and 19 s (5×5×5 k-mesh) on 4 vCPUs (Intel Xeon).", "r²SCAN single point with band energies, 2 runs (12 atoms, 3×3×3 k-mesh): 21 s (bands at 17 k-points) and 54 s (bands at 41 k-points) on 4 vCPUs (Intel Xeon).", "r²SCAN+SOC single point with band energies (12 atoms, 3×3×3 k-mesh, with a search for the band edges over many further k-points): 20 s on 16 vCPUs (Intel Xeon).", "Together these used 12 vCPU-minutes."]}}